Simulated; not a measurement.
{"formula": "HoIn3", "space_group": "Pm-3m", "property": "orbital make-up of the electronic states", "method": {"name": "r²SCAN, with Löwdin's projections of the states", "program": "our DFT code", "known_error": "In our tests on 61 crystals, our DFT code and VASP agreed within 0.05 eV on a centre and 1 point on a share nine times in ten, but another choice of orbitals often changes a share by 10 to 60% of itself, and typically moves a centre by 0.1 eV, or by 0.3 for an early metal's d and 0.7 for a metal's p."}, "notes": ["Our DFT code projects the states on free atoms' orbitals, made orthogonal by Löwdin's method, and our own script averages over energy, so counts and shares are approximate.", "A shell's centre is the mean energy of the middle 80% of its filled states, over all its element's atoms, and its marks are the means around their 10% and 90% points. Its count includes its share of the bonds, so a formally empty shell has one too.", "Energies are from the Fermi level, and states are counted down to −17 eV. A shell may have gaps between its marks, so its centre is a mean and needn't be a level. Weight in a distant band can pull a mark far out, and the centre too.", "Densities of states are of both spins, and are converged to about 5%, except beside narrow peaks and in dips. Those at the Fermi level are averaged over about 0.1 eV, so beside a steep edge they take in its tail.", "The rest of the states lies in shells that aren't named, such as most elements' outer s, or in no orbital, as between the atoms. Most metals' empty p shells aren't projected on, so their neighbours' counts and shares take in part of that weight.", "The d shell of Ho is wide enough to take in part of the neighbours' states, so its weight in the filled states and at the Fermi level can be too high.", "These states are calculated without spin–orbit coupling, which would split In 5p.", "The remaining notes are on the crystal's structure and ground state.", "Ho is calculated as trivalent, with its 4f electrons held in the core, so their moment and levels are left out. Its PAW file is pslibrary's, regenerated with an added f projector that was set by agreement with VASP."], "caution": "The crystal's structure or ground state is in some doubt; see the notes after the results.", "values": {"filled_shells": {"Ho 5d": {"electrons_per_atom": 2.4, "centre_eV": -2.28, "lower_mark_eV": -6.0, "upper_mark_eV": -0.4}, "In 5s": {"electrons_per_atom": 1.1, "centre_eV": -5.57, "lower_mark_eV": -8.6, "upper_mark_eV": -1.8}, "In 5p": {"electrons_per_atom": 2.0, "centre_eV": -3.22, "lower_mark_eV": -7.4, "upper_mark_eV": -0.8}}, "states_at_the_fermi_level_per_eV_per_atom": 0.47, "mean_states_per_eV_per_atom_in_ranges_from_the_fermi_level": {"−1.5 to 0 eV": 0.45, "−0.3 to 0 eV": 0.49, "0 to 0.3 eV": 0.34, "0 to 1.5 eV": 0.41}, "shares_at_the_fermi_level_percent": {"In 5p": 44, "Ho 5d": 29, "In 5s": 22, "the rest": 4}, "states_at_the_fermi_level_per_eV_per_atom_of_its_element": {"Ho 5d": 0.55, "In 5s": 0.14, "In 5p": 0.28}}, "structure": {"cell": {"a": 4.589}, "sites": [["Ho", "1a", 0, 0, 0], ["In", "3c", 0, 0.5, 0.5]], "relaxed_in": "r²SCAN", "starting_structure": "a measured one from the Crystallography Open Database"}, "ground_state": {"method": "r²SCAN", "program": "our DFT code", "energy_above_hull_meV_per_atom": 0, "magnetic_order_without_4f_moments": "none"}, "notes_on_the_results": {"notes": ["Within 1.5 eV of the Fermi level the density of states, per eV and atom and averaged over about 0.1 eV, is highest (0.64) at −1.30 eV. Within 1.5 eV of the Fermi level it is lowest (0.23) at +0.30 eV.", "The remaining notes are on the crystal's structure and ground state.", "Learned potentials relaxed some other structures of this formula and put them higher, and DFT didn't calculate them, so one may still be lower."]}, "run_times": {"this_property": ["Our DFT code, r²SCAN single point with density of states (4 atoms, 8×8×8 k-mesh, 14×14×14 k-mesh for the density of states): 11 s on 4 vCPUs (AMD EPYC)."]}}